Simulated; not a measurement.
{"formula": "ZrMoAl", "space_group": "Amm2", "property": "electric field gradients and quadrupole couplings", "method": {"name": "r²SCAN", "program": "dft", "known_error": "In our tests on 74 crystals, 83 quadrupole couplings of various elements lay typically 10% from the measured ones, and within 25% four times in five, though small ones can be far off."}, "notes": ["The gradients are for atoms at rest. Vzz is the tensor's principal value of largest size. A coupling is the size of eQVzz/h, for the isotope's tabulated quadrupole moment Q (Stone, IAEA, INDC(NDS)-0833, 2021). A site's number counts its element's sites in the structure's order."], "values": {"sites": {"Zr1": {"Vzz_1e21_V_per_m2": -3.88, "asymmetry": 0.32, "isotope": "91Zr", "quadrupole_coupling_size_MHz": 16.5, "highest_NQR_line_MHz": 4.85}, "Zr2": {"Vzz_1e21_V_per_m2": 7.22, "asymmetry": 0.2, "isotope": "91Zr", "quadrupole_coupling_size_MHz": 30.7, "highest_NQR_line_MHz": 9.15}, "Mo1": {"Vzz_1e21_V_per_m2": 2.08, "asymmetry": 0.67, "isotope": "95Mo", "quadrupole_coupling_size_MHz": 1.11, "highest_NQR_line_MHz": 0.309}, "Mo2": {"Vzz_1e21_V_per_m2": 2.28, "asymmetry": 0.07, "isotope": "95Mo", "quadrupole_coupling_size_MHz": 1.21, "highest_NQR_line_MHz": 0.363}, "Mo3": {"Vzz_1e21_V_per_m2": 0.96, "asymmetry": 0.8, "isotope": "95Mo", "quadrupole_coupling_size_MHz": 0.513, "highest_NQR_line_MHz": 0.14}, "Al1": {"Vzz_1e21_V_per_m2": -1.95, "asymmetry": 0.03, "Vzz_axis": "towards a neighbouring Mo", "isotope": "27Al", "quadrupole_coupling_size_MHz": 6.93, "highest_NQR_line_MHz": 2.08}, "Al2": {"Vzz_1e21_V_per_m2": -3.15, "asymmetry": 0.03, "Vzz_axis": "towards a neighbouring Mo", "isotope": "27Al", "quadrupole_coupling_size_MHz": 11.2, "highest_NQR_line_MHz": 3.35}}}, "structure": {"cell": {"a": 8.835, "b": 5.286, "c": 9.187}, "sites": [["Zr", "4c", 0.1853, 0, 0], ["Zr", "4c", 0.3145, 0, 0.3344], ["Mo", "2a", 0, 0, 0.5014], ["Mo", "2b", 0.5, 0, 0.8371], ["Mo", "4d", 0, 0.2431, 0.2575], ["Al", "4c", 0.2509, 0, 0.6733], ["Al", "4e", 0.5, 0.2455, 0.0826]], "relaxed_in": "r²SCAN", "starting_structure": "a calculated one from the Materials Project"}, "ground_state": {"method": "r²SCAN", "program": "dft", "energy_above_hull_meV_per_atom": 22, "magnetic_order": "none"}, "notes_on_the_results": {"notes": ["By Löwdin's projections, Al1's p orbital along the axis of Vzz holds 0.85 electrons, and the two across it 0.80 each on average; Al2's p orbital along the axis of Vzz holds 0.91 electrons, and the two across it 0.77 each on average. These counts move charge from anions to cations, so they compare only between sites with like neighbours, and to about 0.03 electron. In our tests an imbalance of under 0.2 electron followed the gradient poorly.", "At Zr1, Zr2, Mo1, Mo2 and Mo3, a coarser mesh of k-points may change the gradient by up to a quarter, or by 0.04 × 10²¹ V/m² where it is small."]}, "run_times": {"this_property": ["r²SCAN single point with electric field gradients, 2 runs (12 atoms): 14 s (480 k-points) and 25 s (1,008 k-points) on 16 vCPUs (Intel Xeon).", "r²SCAN single point (12 atoms, 480 k-points): 28 s on 16 vCPUs (Intel Xeon).", "Together these used 18 vCPU-minutes."]}}